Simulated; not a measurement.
{"formula": "ZrSeS", "space_group": "P6_3mc", "property": "refractive index and optical absorption", "method": {"name": "r²SCAN+rVV10 by independent particles, moved to HSE06's gap, without excitons, local fields, phonons or spin–orbit coupling", "program": "dft", "known_error": "In our tests on 54 crystals with direct gaps over 1.2 eV, it missed the refractive index measured below the gap by 3% on average, while Abbe numbers were about a quarter too high, and absorption near the edge was often only half the measured."}, "notes": ["Local fields would lower the index and the absorption most for light polarised perpendicular to its layers. In our tests on four layered semiconductors, that index less the one within the layers was 0.2 to 0.6 too high, so a large birefringence may be half the real one, and a small one many times too small or of the wrong sign.", "The onsets share the error of HSE06's gap. In our tests on 150 semiconductors to which it gave 1 to 4 eV, HSE06 missed the measured gap by 0.3 eV on average, and was up to about 1 eV too narrow in ionic ones."], "caution": "Some of these results are doubtful; see the notes after them.", "structure": {"cell": {"a": 3.732, "c": 12.207}, "sites": [["Zr", "2b", "1/3", "2/3", 0], ["Se", "2a", 0, 0, 0.1327], ["S", "2b", "1/3", "2/3", 0.3865]], "relaxed_in": "r²SCAN+rVV10", "starting_structure": "a calculated one from the Open Quantum Materials Database"}, "values": {"refractive_index_at_long_wavelengths": 3.02, "electronic_permittivity": 9.13, "refractive_index_at_589_nm": 4.11, "refractive_index_at_589_nm_by_polarisation": {"across c": 4.56, "along c": 3.04}, "birefringence_at_long_wavelengths": 0.554, "birefringence_at_589_nm": 1.526, "abbe_number": null, "onset_of_direct_absorption_at_1_per_μm_eV": 2.02, "onset_above_band_gap_eV": 0.62, "onset_of_direct_absorption_at_10_per_μm_eV": 2.14, "direct_absorption_at_589_nm_per_μm": 7.4, "efficiency_of_an_ideal_solar_cell_0.5_μm_thick_by_direct_absorption_percent": 14.0}, "ground_state": {"method": "r²SCAN+rVV10", "program": "dft", "energy_above_hull_meV_per_atom": 5, "magnetic_order": "none"}, "notes_on_the_results": {"notes": ["Every transition is moved up by 0.49 eV, which makes the least direct gap 2.02 eV, as in HSE06. The band gap in HSE06 is 1.40 eV, and without phonons nothing is absorbed between the two.", "The transition across r²SCAN+rVV10's least direct gap, at Γ, is allowed: its Kane energy 2|p|²/m is 2.66 eV, as a mean over polarisations (4.0 across c and 0.02 along c). Several states lie at each end, and the Kane energy is summed over those at one end. Another strong transition lies only 0.15 eV higher, and isn't counted.", "Some polarisation reaches 1 per μm at 2.02 eV, and at 2.25 eV all of them do, a spread of 0.23 eV. By axis, it is first reached at 2.02 eV across c and 2.25 eV along c.", "Up to 9 eV, the mean ε₂, smoothed by 0.1 eV, has peaks of 20 at 2.8 eV and 11 at 5.7 eV.", "Light of 589 nm lies above the direct gap, so the index there is the real part of a complex one, which we haven't tested and which can change fast with the wavelength. The mean index rises by 0.8826 from 656 to 486 nm, for an Abbe number of 3.5, which doesn't count, since the crystal absorbs at or near those wavelengths.", "Sunlight (AM1.5G) offers 32.9 mA/cm² above the band gap of 1.40 eV, of which a film 500 nm thick on a mirror, with no reflection at its front, absorbs 14.1 by direct transitions. With only the radiative loss of a perfect absorber with that gap, a film's efficiency would be 14.0%. With so indirect a gap a real film also absorbs with a phonon's help, as silicon does, and could be far more efficient.", "Spin–orbit coupling, which is left out, narrows the least direct gap by 0.14 eV, and may move the onsets by as much.", "The remaining notes are on the crystal's structure and ground state.", "The crystal's relaxation began in space group Cmc2_1 with 6 atoms in the primitive cell, and ended within 0.03 Å of the higher symmetry of space group P6_3mc.", "At its size, the gap in r²SCAN+rVV10 is typically 20 to 40% too narrow, by our tests, and can be under half the real one."]}, "run_times": {"this_property": ["HSE06 single point with band energies (6 atoms, 147 k-points, bands at 7 k-points): 25 s on 16 vCPUs (AMD EPYC).", "r²SCAN+rVV10 single point with independent-particle optics (6 atoms, 300 k-points, 72 bands, k·p interpolation between the k-points): 45 s on 4 vCPUs (AMD EPYC).", "r²SCAN+rVV10 single point with independent-particle optics (6 atoms, 300 k-points, 1 k-point for the optics, 22 empty bands): 27 s on 4 vCPUs (AMD EPYC).", "Together these used 11 vCPU-minutes."]}}